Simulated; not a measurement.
{"formula": "BaFe2S4", "space_group": "I4/m", "property": "relaxed structure and formation energy", "method": {"name": "r²SCAN", "program": "dft", "known_error": "On compounds other than oxides and halides in our tests, it missed measured formation enthalpies by 0.06 eV per atom and volumes by 1.6% on average. Its competing phases and elements may have used any of our builds. Put on one zero, their energies agreed within 0.13 meV per atom in nine of ten, but about one magnetic run in fifty ended in another state."}, "notes": ["A learned potential took the relaxation's first steps, and DFT finished it. No distortion of lower symmetry was looked for, except any that an order of spins or orbitals brings, so the crystal may be unstable against one.", "The hull is built from a list of measured and predicted phases of these elements, in the same method. Most of those were relaxed by a learned potential and then loosely by DFT, which in a few left the potential's cell as it was.", "In our tests the cohesive energies of 22 transition metals missed by 0.4 eV per atom on average, and a compound carries its elements' errors in proportion.", "The formation energy is relative to bcc Ba, ferromagnetic bcc Fe and orthorhombic S₈.", "A real form can lie above another if it is made at high pressure or temperature. DFT can also misrank two forms, as r²SCAN puts rutile above anatase, and hcp Co above bcc.", "r²SCAN can choose the wrong magnetic order, or give one to a crystal that really has none."], "caution": "Some of these results are doubtful; see the notes after them.", "values": {"formation_energy_eV_per_atom": -1.164, "energy_above_hull_meV_per_atom": 9, "cohesive_energy_eV_per_atom": 4.48, "band_gap_eV": 1.25, "gap_is_direct": false, "least_direct_gap_eV": 1.54, "density_g_per_cm3": 3.9, "volume_Å3_per_atom": 22.97, "magnetic_order": "antiferromagnetic", "kind_of_order_is_decided_in_this_method": true, "net_moment_μB_per_formula_unit": 0.0, "dimensions_of_bonding": 3, "is_polar": false, "nearest_neighbours_Å": {"Fe–S": 2.22, "Ba–S": 3.31}, "neighbours": {"Ba": "12 S (4 at 3.31 and 8 at 3.69 Å) [BaS₁₂ cuboctahedron]", "Fe": "4 S at 2.22 Å and 2 Fe at 2.68 Å [FeS₄ tetrahedron]", "S": "2 Fe at 2.22 Å (74° apart) and 3 Ba (1 at 3.31 and 2 at 3.69 Å)"}, "lowest_mixture_of_other_formulas": [{"formula": "Ba5Fe4S11", "space_group": "Pmn2_1", "share_of_atoms": 0.571, "formation_energy_eV_per_atom": -1.556, "structure_is_from": "the Materials Project"}, {"formula": "Fe4S5", "space_group": "P4/n", "share_of_atoms": 0.257, "formation_energy_eV_per_atom": -0.563, "structure_is_from": "Alexandria"}, {"formula": "FeS2", "space_group": "Pnnm", "share_of_atoms": 0.171, "formation_energy_eV_per_atom": -0.518, "structure_is_from": "the Materials Project"}], "energy_above_that_mixture_meV_per_atom": -42}, "structure": {"cell": {"a": 7.752, "c": 5.351}, "sites": [["Ba", "2a", 0, 0, 0], ["Fe", "4d", 0, 0.5, 0.25], ["S", "8h", 0.1945, 0.3801, 0]], "relaxed_in": "r²SCAN", "before_relaxation": {"source": "a calculated one from the Materials Project", "space_group": "I4/m", "cell": {"a": 7.651, "c": 5.086}, "sites": [["Ba", "2a", 0, 0, 0], ["Fe", "4d", 0, 0.5, 0.25], ["S", "8h", 0.1933, 0.386, 0]]}}, "notes_on_the_results": {"notes": ["Through its 12 S, Ba shares faces with 2 Ba, edges with 8 Ba and 8 Fe, and corners with 8 Fe. Through its 4 S, Fe shares edges with 4 Ba and 2 Fe, and corners with 4 Ba.", "The crystal lies 9 meV per atom above another structure of this formula, one from the Materials Project in space group I422. That structure has a formation energy of −1.173 eV per atom and 24.7 Å³ per atom, and is listed with 7 atoms in its primitive cell. On its own mesh of k-points, that structure's gap is 1.2 eV in r²SCAN (a full calculation may find another magnetic order, and a gap that differs by about 1 eV).", "The FeS₂ in the mixture lies 11 meV per atom below its usual form, which is in space group Pa-3 (COD 7700358).", "The relaxed crystal is itself among the listed phases, one from the Materials Project, and the Materials Project or the COD lists a sample in its space group.", "The band gap is indirect, from a point near k = (0.32, 0.45, 0.51) to the zone-boundary point k = (1, 0, 0). The least direct gap lies at a point near k = (0.52, 0.09, 0.49). Here k is in the reciprocal axes of the conventional cell.", "Without a U, the gap in r²SCAN of a compound with moments on an open d shell can be several times too narrow."]}, "run_times": {"relaxation_and_ground_state": ["r²SCAN single point, 11 runs (7 atoms): from 7 s (320 k-points, light settings) to 16 s (256 k-points, spin-polarised) on 4 vCPUs (AMD EPYC), summing to 2.2 min.", "r²SCAN single point, 15 runs (spin-polarised): from 6 s (14 atoms, 160 k-points, light settings) to 25 s (28 atoms, 96 k-points, light settings) on 16 vCPUs, summing to 3.1 min.", "r²SCAN relaxation, 3 runs (spin-polarised): from 10 s (7 atoms, 256 k-points, 6 steps) to 22 s (28 atoms, 36 k-points, 8 steps) on 16 vCPUs (AMD EPYC), summing to 44 s.", "r²SCAN relaxation (7 atoms, 81 k-points, spin-polarised, 6 steps): 15 s on 4 vCPUs (AMD EPYC).", "r²SCAN single point (7 atoms, 81 k-points, spin-polarised): 12 s on 4 vCPUs (AMD EPYC).", "r²SCAN relaxation (7 atoms, 256 k-points, spin-polarised, 6 steps): 39 s on 16 vCPUs (AMD EPYC).", "r²SCAN single point with band energies, 2 runs (7 atoms, 256 k-points, spin-polarised): 12 s (bands at 62 k-points) and 12 s (bands at 55 k-points) on 16 vCPUs (AMD EPYC).", "r²SCAN single point with band energies (7 atoms, 256 k-points, bands at 45 k-points, spin-polarised): 23 s on 4 vCPUs (AMD EPYC).", "Together these used 90 vCPU-minutes."]}}